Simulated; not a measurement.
{"formula": "ZrVF6", "space_group": "Fm-3m", "property": "dielectric response", "method": {"name": "r²SCAN+U (U = 1 eV on V) finite displacements for the vibrations and the Born charges, by forces and Berry phases, and HSE06 perturbation theory for the electronic permittivity, at 0 K, in its magnetic order and averaged over that order's domains", "program": "dft", "known_error": "In our tests of this method on magnetic insulators in which HSE06 gave a value, most of them with a U, the electronic permittivity was typically 5% from the measured one (12 crystals, whose mean errors reached 10%), and the static one typically 7% (15, many measured at room temperature, whose mean errors reached 21%)."}, "notes": ["Perturbation theory here doesn't take r²SCAN with spin, so the electronic permittivity is HSE06's, on the same structure.", "The indices and the reflectance, at normal incidence, hold well below the gap and above the vibrations, and the polarisability is by Clausius and Mossotti's relation.", "Tensors have x along a and y in the plane of a and b, and a Born tensor is that of the atom at its site's listed position, with a row for each direction of the field.", "The listed frequencies are harmonic, at Γ and transverse, with each degenerate set given once. Stability away from Γ wasn't calculated.", "The remaining notes are on the crystal's structure and ground state.", "In our tests on five chlorides and bromides, the gap in r²SCAN with a U was up to 1.5 eV too narrow. We have tested no fluoride, whose gap may be several eV too narrow.", "r²SCAN+U can choose the wrong magnetic order, or give one to a crystal that really has none."], "caution": "Some of these results are doubtful; see the notes after them.", "structure": {"cell": {"a": 8.162}, "sites": [["Zr", "4a", 0, 0, 0], ["V", "4b", 0.5, 0.5, 0.5], ["F", "24e", 0.2467, 0, 0]], "relaxed_in": "r²SCAN+U (U = 1 eV on V)", "starting_structure": "a measured one from the Crystallography Open Database"}, "values": {"static_permittivity": 4.54, "electronic_permittivity": 2.19, "ionic_permittivity": 2.35, "refractive_index": 1.48, "principal_refractive_indices": [1.481, 1.481, 1.481], "birefringence": 0.0, "reflectance_below_the_gap": 0.038, "electronic_polarisability_Å3_per_formula_unit": 9.24, "static_permittivity_tensor": [[4.54, 0, 0], [0, 4.54, 0], [0, 0, 4.54]], "electronic_permittivity_tensor": [[2.19, 0, 0], [0, 2.19, 0], [0, 0, 2.19]], "born_charges_e": [{"site": "Zr", "mean": 4.91}, {"site": "V", "mean": 2.17}, {"site": "F", "mean": -1.18, "tensor": [[-2.41, 0, 0], [0, -0.56, 0], [0, 0, -0.56]]}], "infrared_active_frequencies_cm-1": [214, 314, 518], "permittivity_that_each_adds": [1.13, 0.01, 1.2], "other_optical_frequencies_cm-1": [9, 154, 233, 525, 632], "highest_polar_longitudinal_frequency_cm-1": 652}, "ground_state": {"method": "r²SCAN+U", "program": "dft", "energy_above_hull_meV_per_atom": 2, "magnetic_order": "antiferromagnetic"}, "notes_on_the_results": {"notes": ["Of the 2.35 that the ions add to the mean permittivity, 1.20 comes from the vibration at 518 cm⁻¹ (kinetic energy 81% F and 16% Zr) and 1.13 from that at 214 cm⁻¹ (73% F and 20% Zr). The polar vibrations' mean frequency, weighted by what each adds and taken over inverse squares, is 283 cm⁻¹.", "The lowest optical vibration's kinetic energy is 100% F, and the highest one's 100% F.", "The lowest frequency is too near zero to tell whether the crystal would distort, since for such a vibration a real one under 20 cm⁻¹ can't be told from an imaginary one.", "The structure's symmetry forbids piezoelectricity.", "For comparison, the crystal was relaxed again and calculated wholly in PBEsol, with a U of 2.4 eV on V. Its volume there is 0.8% smaller. That gives a mean electronic permittivity of 2.57 and a static one of 4.95, with the lowest vibration at 32 cm⁻¹. That relaxation, and any run in PBEsol with phonons or Berry phases, count in this record's times, but not in its values."]}, "run_times": {"this_property": ["r²SCAN+U finite-difference Γ-point phonons with their ground state (16 atoms, 64 k-points, spin-polarised): 5.8 min on 16 vCPUs (AMD EPYC).", "r²SCAN+U single point with Berry-phase polarisation, 9 runs (16 atoms, 100 k-points, spin-polarised): 69 s to 2.2 min each on 4 vCPUs (AMD EPYC), summing to 16 min.", "r²SCAN+U single point with Berry-phase polarisation, 2 runs (16 atoms, 100 k-points, spin-polarised): 51 to 57 s each on 16 vCPUs (AMD EPYC).", "HSE06 single point (16 atoms, 3×3×3 k-mesh, spin-polarised): 16 s on 16 vCPUs (AMD EPYC).", "HSE06 DFPT permittivity and Born charges with their ground state (16 atoms, 3×3×3 k-mesh, spin-polarised): 4.7 min on 32 vCPUs (AMD EPYC).", "PBEsol+U single point, 2 runs (16 atoms, spin-polarised): 10 s (36 k-points) and 14 s (150 k-points) on 4 vCPUs (AMD EPYC).", "PBEsol+U relaxation (16 atoms, 36 k-points, spin-polarised, 5 steps): 15 s on 4 vCPUs (AMD EPYC).", "PBEsol+U single point with band energies, 2 runs (16 atoms, 150 k-points, spin-polarised): 10 s (bands at 51 k-points) and 14 s (bands at 66 k-points) on 16 vCPUs (AMD EPYC).", "PBEsol+U DFPT Γ-point phonons, permittivity and Born charges with their ground state (16 atoms, 64 k-points, 64-point k-mesh for the field's response in a reduced basis, spin-polarised): 5.3 min on 16 vCPUs (AMD EPYC).", "Together these used 7.3 vCPU-hours."]}}